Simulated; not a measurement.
{"material": "Cu2Al3", "structure_type": "D513", "space_group": "P-3m1 (164)", "method": "Plane-wave PAW DFT, on a perfect, fully ordered crystal. r²SCAN, PBEsol and RPBE each relaxed it at 0 K within its space group, and searched its primitive cell for a lower electronic or magnetic state. Each keeps its own lattice. The main method is r²SCAN, whose lattice and moments any further method takes, with no such search. Spin–orbit coupling is left out unless it's named. Each film or square line is a flawless single crystal at 295 K, with the bulk's bands, and with walls that are assumed to scatter every electron diffusely. Grain boundaries, liners, surface states and confinement are left out, so the narrowest widths only show that model's limit. It's solved in the relaxation-time approximation, in which each state takes the transport time of the nearest patch of the Fermi surface in the bulk's full Boltzmann solution for scattering by phonons. A mean is over 192 evenly spread orientations, as for long grains in series.", "lab_check": "This model passed its lab check on elemental metals' films. With diffuse faces the main method differed from 16 measured rises in resistivity of thin single-crystal films, of 6 elemental metals and nearly all from one laboratory, by 39% on average (12 too low), where our limit for passing is 50%, and gave about half of the one magnet's. It differed from 12 less certain values by a factor of 1.5 on average. An earlier study of this model missed a stricter limit on more films. Lines are unchecked. No compound has a firm check.", "conventional_cell_by_method": {"r²SCAN": {"a_A": 4.102, "c_A": 4.9909}, "PBEsol": {"a_A": 4.0974, "c_A": 4.9839}, "RPBE": {"a_A": 4.1766, "c_A": 5.0885}}, "primitive_cell_in_r²SCAN": {"vectors_A": [[4.102, 0.0, 0.0], [-2.051, 3.5525, 0.0], [0.0, 0.0, 4.9909]], "fractional_sites": [["Al", 0.0, 0.0, 0.0], ["Al", 0.3333, 0.6667, 0.3502], ["Al", 0.6667, 0.3333, 0.6498], ["Cu", 0.3333, 0.6667, 0.8403], ["Cu", 0.6667, 0.3333, 0.1597]]}, "largest_difference_from_a_fuller_solution_on_the_Cartesian_axes_at_5_to_20_nm_percent": {"r²SCAN": 0.7, "PBEsol": 0.7, "RPBE": 1.1}, "widths_nm": [2, 3, 4, 5, 7, 10, 15, 20, 30, 50], "mean_resistivity_uohm_cm": {"r²SCAN": {"bulk": 6.59, "film": [34.6, 26.3, 22.0, 19.2, 15.9, 13.3, 11.1, 10.0, 8.83, 7.88], "line": [75.1, 52.6, 41.2, 34.4, 26.5, 20.5, 15.8, 13.4, 11.0, 9.16]}, "PBEsol": {"bulk": 7.31, "film": [34.4, 26.5, 22.2, 19.5, 16.3, 13.8, 11.7, 10.6, 9.45, 8.54], "line": [72.4, 51.1, 40.3, 33.8, 26.3, 20.6, 16.1, 13.8, 11.6, 9.76]}, "RPBE": {"bulk": 8.73, "film": [35.3, 27.4, 23.3, 20.6, 17.5, 15.0, 12.9, 11.8, 10.7, 9.89], "line": [70.8, 50.5, 40.2, 34.0, 26.8, 21.4, 17.1, 14.9, 12.7, 11.0]}}, "least_and_most_of_the_orientations_tried_in_r²SCAN_uohm_cm": {"film": {"5 nm": [12.0, 25.9], "10 nm": [9.73, 17.1], "20 nm": [8.34, 12.2]}, "line": {"5 nm": [23.2, 43.2], "10 nm": [15.5, 25.2], "20 nm": [11.1, 16.1]}}, "by_top_face_in_r²SCAN_uohm_cm": {"(0001), with the current along [11-20]": {"film": {"5 nm": 22.0, "10 nm": 14.3, "20 nm": 10.1}, "line": {"5 nm": 35.3, "10 nm": 20.6, "20 nm": 13.2}}, "(0001), with the current at right angles to [11-20]": {"film": {"5 nm": 22.0, "10 nm": 14.3, "20 nm": 10.1}, "line": {"5 nm": 34.6, "10 nm": 20.3, "20 nm": 13.0}}, "(10-10), with the current along [-12-10]": {"film": {"5 nm": 19.0, "10 nm": 12.9, "20 nm": 9.49}, "line": {"5 nm": 35.4, "10 nm": 20.7, "20 nm": 13.2}}, "(10-10), with the current at right angles to [-12-10]": {"film": {"5 nm": 23.6, "10 nm": 16.1, "20 nm": 11.9}, "line": {"5 nm": 40.3, "10 nm": 24.3, "20 nm": 16.0}}, "(11-20), with the current along [0001]": {"film": {"5 nm": 22.9, "10 nm": 15.9, "20 nm": 11.9}, "line": {"5 nm": 40.3, "10 nm": 24.3, "20 nm": 16.0}}, "(11-20), with the current at right angles to [0001]": {"film": {"5 nm": 18.2, "10 nm": 12.5, "20 nm": 9.33}, "line": {"5 nm": 34.6, "10 nm": 20.3, "20 nm": 13.0}}, "(10-11), with the current along [-12-10]": {"film": {"5 nm": 20.7, "10 nm": 13.9, "20 nm": 10.0}, "line": {"5 nm": 35.2, "10 nm": 20.5, "20 nm": 13.1}}, "(10-11), with the current at right angles to [-12-10]": {"film": {"5 nm": 23.4, "10 nm": 15.4, "20 nm": 11.1}, "line": {"5 nm": 34.6, "10 nm": 20.9, "20 nm": 13.9}}}, "mean_resistivity_of_a_10_nm_line": {"range_across_methods_as_percent_of_their_mean": 4.1, "over_copper's_in_the_same_functional": {"r²SCAN": 2.52, "PBEsol": 2.57, "RPBE": 2.46}}, "mean_resistivity_of_a_5_nm_line": {"range_across_methods_as_percent_of_their_mean": 1.6, "over_copper's_in_the_same_functional": {"r²SCAN": 2.37, "PBEsol": 2.36, "RPBE": 2.2}}, "run_times": ["r²SCAN relaxation of the crystal, with a search for lower electronic states, in the DFT code (5 atoms): 61 s on 16 vCPUs (AMD EPYC).", "PBEsol relaxation of the crystal, with a search for lower electronic states, in the DFT code (5 atoms): 46 s on 32 vCPUs (AMD EPYC).", "RPBE relaxation of the crystal, with a search for lower electronic states, in the DFT code (5 atoms): 87 s on 32 vCPUs (Intel Xeon).", "r²SCAN phonons and phonon-limited resistivity, in the DFT code (5 atoms): 593 s on 32 vCPUs (AMD EPYC).", "PBEsol phonons and phonon-limited resistivity, in the DFT code (5 atoms): 442 s on 32 vCPUs (AMD EPYC).", "RPBE phonons and phonon-limited resistivity, in the DFT code (5 atoms): 435 s on 32 vCPUs (AMD EPYC)."]}